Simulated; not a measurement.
{"formula": "CaLa5Ga3", "space_group": "P6_3/mcm", "property": "orbital make-up of the electronic states", "method": {"name": "r²SCAN, with Löwdin's projections of the states", "program": "our DFT code", "known_error": "In our tests on 61 crystals, our DFT code and VASP agreed within 0.05 eV on a centre and 1 point on a share nine times in ten, but another choice of orbitals often changes a share by 10 to 60% of itself, and typically moves a centre by 0.1 eV, or by 0.3 for an early metal's d and 0.7 for a metal's p."}, "notes": ["Our DFT code projects the states on free atoms' orbitals, made orthogonal by Löwdin's method, and our own script averages over energy, so counts and shares are approximate.", "A shell's centre is the mean energy of the middle 80% of its filled states, over all its element's atoms, and its marks are the means around their 10% and 90% points. Its count includes its share of the bonds, so a formally empty shell has one too.", "Energies are from the Fermi level, and states are counted down to −12 eV, or −17 for La 5d, Ga 4s and Ga 4p. A shell may have gaps between its marks, so its centre is a mean and needn't be a level. Weight in a distant band can pull a mark far out, and the centre too.", "Densities of states are of both spins, and are converged to about 5%, except beside narrow peaks and in dips. Those at the Fermi level are averaged over about 0.1 eV, so beside a steep edge they take in its tail.", "The rest of the states lies in shells that aren't named, such as most elements' outer s, or in no orbital, as between the atoms. Most metals' empty p shells aren't projected on, so their neighbours' counts and shares take in part of that weight.", "The empty d shell of Ca is projected on for the shares, and not for the counts.", "The d shells of Ca and La are wide enough to take in part of the neighbours' states, so their weight in the filled states and at the Fermi level can be too high.", "The f shell of La is empty in the free atom, so its count is mixed in from other states, and its weight in the filled states and at the Fermi level depends much on the projection."], "values": {"filled_shells": {"La 5d": {"electrons_per_atom": 2.3, "centre_eV": -1.41, "lower_mark_eV": -4.6, "upper_mark_eV": -0.3}, "La 4f": {"electrons_per_atom": 0.1, "centre_eV": -0.88, "lower_mark_eV": -2.9, "upper_mark_eV": -0.1}, "Ga 4s": {"electrons_per_atom": 1.2, "centre_eV": -5.75, "lower_mark_eV": -6.1, "upper_mark_eV": -4.9}, "Ga 4p": {"electrons_per_atom": 2.3, "centre_eV": -1.29, "lower_mark_eV": -2.3, "upper_mark_eV": -0.5}}, "states_at_the_fermi_level_per_eV_per_atom": 0.84, "mean_states_per_eV_per_atom_in_ranges_from_the_fermi_level": {"−1.5 to 0 eV": 0.98, "−0.3 to 0 eV": 0.7, "0 to 0.3 eV": 1.09, "0 to 1.5 eV": 1.11}, "shares_at_the_fermi_level_percent": {"La 5d": 72, "Ga 4p": 12, "La 4f": 8, "Ca 3d": 2, "Ga 4s": 1, "the rest": 5}, "states_at_the_fermi_level_per_eV_per_atom_of_its_element": {"Ca 3d": 0.16, "La 5d": 1.09, "La 4f": 0.12, "Ga 4s": 0.028, "Ga 4p": 0.29}}, "structure": {"cell": {"a": 9.321, "c": 6.954}, "sites": [["Ca", "2b", 0, 0, 0], ["La", "4d", "1/3", "2/3", 0], ["La", "6g", 0.3372, 0, 0.25], ["Ga", "6g", 0.6745, 0, 0.25]], "relaxed_in": "r²SCAN", "starting_structure": "a calculated one from the Alexandria database"}, "ground_state": {"method": "r²SCAN", "program": "our DFT code", "energy_above_hull_meV_per_atom": 38, "magnetic_order": "none"}, "notes_on_the_results": {"notes": ["Within 1.5 eV of the Fermi level the density of states, per eV and atom and averaged over about 0.1 eV, is highest (1.73) at the upper end of that range. Within 1.5 eV of the Fermi level it is lowest (0.54) at +0.70 eV."]}, "run_times": {"this_property": ["Our DFT code, r²SCAN single point with density of states, 2 runs (18 atoms, 5×5×5 k-mesh, 640-point k-mesh for the density of states): 30 s each on 16 vCPUs (AMD EPYC).", "Of these, the runs added for the analysis of the shells (methods run: r²SCAN) used 8.0 vCPU-minutes.", "Of these, the runs added for the analysis of the Fermi level (methods run: r²SCAN) used 8.0 vCPU-minutes.", "A calculation may also rest on runs that weren't added for it."]}}